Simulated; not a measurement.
{"formula": "MnCoGe", "space_group": "Ima2", "property": "orbital make-up of the electronic states", "method": {"name": "r²SCAN, with Löwdin's projections of the states", "program": "our DFT code", "known_error": "In our tests on 61 crystals, our DFT code and VASP agreed within 0.05 eV on a centre and 1 point on a share nine times in ten, but another choice of orbitals often changes a share by 10 to 60% of itself, and typically moves a centre by 0.1 eV, or by 0.3 for an early metal's d and 0.7 for a metal's p."}, "notes": ["Our DFT code projects the states on free atoms' orbitals, made orthogonal by Löwdin's method, and our own script averages over energy, so counts and shares are approximate.", "A shell's centre is the mean energy of the middle 80% of its filled states, over all its element's atoms, and its marks are the means around their 10% and 90% points. Its count includes its share of the bonds, so a formally empty shell has one too.", "Energies are from the Fermi level, and states are counted down to −12 eV, or −17 for Ge 4s and Ge 4p. A shell may have gaps between its marks, so its centre is a mean and needn't be a level. Weight in a distant band can pull a mark far out, and the centre too.", "Densities of states are of both spins, and are converged to about 5%, except beside narrow peaks and in dips. Those at the Fermi level are averaged over about 0.1 eV, so beside a steep edge they take in its tail.", "The rest of the states lies in shells that aren't named, such as most elements' outer s, or in no orbital, as between the atoms. Most metals' empty p shells aren't projected on, so their neighbours' counts and shares take in part of that weight.", "The remaining notes are on the crystal's structure and ground state.", "r²SCAN can give a metal moments that are too large, or that the real one lacks, and can choose the wrong order.", "r²SCAN's large moments on Mn made several metals' volumes over 5% too large in our tests."], "values": {"filled_shells": {"Mn 3d": {"electrons_per_atom": 5.7, "centre_eV": -3.12, "lower_mark_eV": -5.0, "upper_mark_eV": -1.4}, "Co 3d": {"electrons_per_atom": 8.0, "centre_eV": -2.28, "lower_mark_eV": -4.3, "upper_mark_eV": -1.0}, "Ge 4s": {"electrons_per_atom": 1.5, "centre_eV": -10.01, "lower_mark_eV": -11.6, "upper_mark_eV": -5.3}, "Ge 4p": {"electrons_per_atom": 3.3, "centre_eV": -4.36, "lower_mark_eV": -6.7, "upper_mark_eV": -1.6}}, "states_at_the_fermi_level_per_eV_per_atom": 0.29, "mean_states_per_eV_per_atom_in_ranges_from_the_fermi_level": {"−1.5 to 0 eV": 0.67, "−0.3 to 0 eV": 0.24, "0 to 0.3 eV": 0.4, "0 to 1.5 eV": 0.73}, "shares_at_the_fermi_level_percent": {"Co 3d": 43, "Mn 3d": 29, "Ge 4p": 19, "Ge 4s": 3, "the rest": 7}, "states_at_the_fermi_level_per_eV_per_atom_of_its_element": {"Mn 3d": 0.25, "Co 3d": 0.37, "Ge 4s": 0.029, "Ge 4p": 0.16}}, "structure": {"cell": {"a": 6.786, "b": 10.843, "c": 6.337}, "sites": [["Mn", "4b", 0.25, 0.0077, 0], ["Mn", "4b", 0.25, 0.2162, 0.372], ["Mn", "4b", 0.25, 0.6903, 0.8963], ["Co", "4a", 0, 0, 0.3398], ["Co", "8c", 0.0357, 0.6268, 0.2228], ["Ge", "4b", 0.25, 0.0265, 0.6015], ["Ge", "8c", 0.0086, 0.6686, 0.5903]], "relaxed_in": "r²SCAN", "starting_structure": "a calculated one from the Open Quantum Materials Database"}, "ground_state": {"method": "r²SCAN", "program": "our DFT code", "energy_above_hull_meV_per_atom": 0, "magnetic_order": "ferromagnetic"}, "notes_on_the_results": {"notes": ["Within 1.5 eV of the Fermi level the density of states, per eV and atom and averaged over about 0.1 eV, is highest (1.34) at the lower end of that range. Within 1.5 eV of the Fermi level it is lowest (0.24) at −0.15 eV."]}, "run_times": {"this_property": ["Our DFT code, r²SCAN single point with density of states (18 atoms, 7×7×7 k-mesh, 12×12×12 k-mesh for the density of states, spin-polarised): 5.6 min on 16 vCPUs (AMD EPYC)."]}}